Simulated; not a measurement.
{"formula": "Hf4SnSb7", "space_group": "Pm", "property": "orbital make-up of the electronic states", "method": {"name": "r²SCAN, with Löwdin's projections of the states", "program": "our DFT code", "known_error": "In our tests on 61 crystals, our DFT code and VASP agreed within 0.05 eV on a centre and 1 point on a share nine times in ten, but another choice of orbitals often changes a share by 10 to 60% of itself, and typically moves a centre by 0.1 eV, or by 0.3 for an early metal's d and 0.7 for a metal's p."}, "notes": ["Our DFT code projects the states on free atoms' orbitals, made orthogonal by Löwdin's method, and our own script averages over energy, so counts and shares are approximate.", "A shell's centre is the mean energy of the middle 80% of its filled states, over all its element's atoms, and its marks are the means around their 10% and 90% points. Its count includes its share of the bonds, so a formally empty shell has one too.", "Energies are from the Fermi level, and states are counted down to −17 eV. A shell may have gaps between its marks, so its centre is a mean and needn't be a level. Weight in a distant band can pull a mark far out, and the centre too.", "Densities of states are of both spins, and are converged to about 5%, except beside narrow peaks and in dips. Those at the Fermi level are averaged over about 0.1 eV, so beside a steep edge they take in its tail.", "The rest of the states lies in shells that aren't named, such as most elements' outer s, or in no orbital, as between the atoms. Most metals' empty p shells aren't projected on, so their neighbours' counts and shares take in part of that weight.", "These states are calculated without spin–orbit coupling, which would split Hf 5d, Sb 5p and Sn 5p.", "The remaining notes are on the crystal's structure and ground state.", "r²SCAN puts grey tin, the reference for Sn, about 0.1 eV per atom too far below white tin, the metal (against the real difference in Mehl et al., arXiv:2010.07168). So a metal's formation energy can be about 0.1 eV too high for each Sn atom, as our fit to measured intermetallics also finds, with a wide scatter. That changes its energy above the hull only where elemental Sn is a competing phase."], "values": {"filled_shells": {"Hf 5d": {"electrons_per_atom": 3.2, "centre_eV": -2.57, "lower_mark_eV": -7.8, "upper_mark_eV": -0.6}, "Sn 5s": {"electrons_per_atom": 1.4, "centre_eV": -7.54, "lower_mark_eV": -11.2, "upper_mark_eV": -2.6}, "Sn 5p": {"electrons_per_atom": 2.7, "centre_eV": -3.58, "lower_mark_eV": null, "upper_mark_eV": -1.0}, "Sb 5s": {"electrons_per_atom": 1.6, "centre_eV": -9.63, "lower_mark_eV": -11.9, "upper_mark_eV": -5.0}, "Sb 5p": {"electrons_per_atom": 3.4, "centre_eV": -3.3, "lower_mark_eV": -7.0, "upper_mark_eV": -1.1}}, "states_at_the_fermi_level_per_eV_per_atom": 0.27, "mean_states_per_eV_per_atom_in_ranges_from_the_fermi_level": {"−1.5 to 0 eV": 0.5, "−0.3 to 0 eV": 0.31, "0 to 0.3 eV": 0.18, "0 to 1.5 eV": 0.38}, "shares_at_the_fermi_level_percent": {"Hf 5d": 45, "Sb 5p": 39, "Sb 5s": 5, "Sn 5p": 4, "Sn 5s": 1, "the rest": 6}, "states_at_the_fermi_level_per_eV_per_atom_of_its_element": {"Hf 5d": 0.37, "Sn 5s": 0.04, "Sn 5p": 0.12, "Sb 5s": 0.025, "Sb 5p": 0.18}}, "structure": {"cell": {"a": 7.392, "b": 3.999, "c": 9.647, "beta": 89.98}, "sites": [["Hf", "1a", 0, 0, 0], ["Hf", "1a", 0.5006, 0, 0.8186], ["Hf", "1b", 0.0243, 0.5, 0.4951], ["Hf", "1b", 0.5224, 0.5, 0.3225], ["Sn", "1a", 0.8968, 0, 0.7064], ["Sb", "1a", 0.3303, 0, 0.5104], ["Sb", "1a", 0.3949, 0, 0.1134], ["Sb", "1a", 0.8297, 0, 0.3076], ["Sb", "1b", 0.1315, 0.5, 0.2049], ["Sb", "1b", 0.1876, 0.5, 0.8076], ["Sb", "1b", 0.6391, 0.5, 0.6153], ["Sb", "1b", 0.6931, 0.5, 0.0085]], "relaxed_in": "r²SCAN", "starting_structure": "a guess, made by putting other elements into another crystal's structure, and relaxing or resizing it with learned potentials"}, "ground_state": {"method": "r²SCAN", "program": "our DFT code", "energy_above_hull_meV_per_atom": 12, "magnetic_order": "none"}, "notes_on_the_results": {"notes": ["Part of Sn 5p lies far down, among the s bands, which pull its lower mark down to −9.4 eV, so that isn't given as a value.", "Within 1.5 eV of the Fermi level the density of states, per eV and atom and averaged over about 0.1 eV, is highest (0.91) at the upper end of that range. Within 1.5 eV of the Fermi level it is lowest (0.15) at +0.25 eV."]}, "run_times": {"this_property": ["Our DFT code, r²SCAN single point with density of states (12 atoms, 180 k-points, 1,071-point k-mesh for the density of states): 2.3 min on 16 vCPUs (AMD EPYC)."]}}